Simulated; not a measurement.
{"formula": "Fe2O3", "space_group": "R-3c", "property": "the elastic constants, and the bulk, shear and Young's moduli", "method": {"name": "small strains, starting from the crystal as relaxed in optB86b-vdW", "program": "VASP 6.6.1", "run_in": "optB86b-vdW", "as_run": ["VASP strained the relaxed crystal, in optB86b-vdW."], "in_general": "The cell is strained slightly along each independent direction, its atoms are relaxed, and the elastic constants are read from the stresses, in the ground state's own method and magnetic order. The moduli are Hill's means for a dense polycrystal at 0 K. They say how a perfect crystal gives at first, and nothing of when it yields or breaks. Our DFT code, VASP or ABINIT gives the forces and stresses, and our own scripts fit the constants to them. Outside our DFT code they also relax the atoms, and they correct VASP's stress for its cutoff."}, "notes": ["VASP strained the relaxed crystal, in optB86b-vdW."], "structure": {"cell": {"a": 4.97, "c": 13.73}, "sites": [["Fe", "12c", 0, 0, 0.1444], ["O", "18e", 0.3091, 0, 0.25]], "relaxed_in": "optB86b-vdW", "starting_structure": "a measured one from the Crystallography Open Database"}, "values": {"bulk_modulus_in_GPa": 177, "shear_modulus_in_GPa": 75, "Young's_modulus_in_GPa": 197}, "notes_on_the_results": {"notes": ["Elastic constants in GPa (atoms relaxed under strains of about 1%, x along a and y in the plane of a and b): C₁₁ = 292, C₁₂ = 136, C₁₃ = 118, C₃₃ = 270, C₄₄ = 70.3, C₁₄ = 11.0.", "A polycrystal, by Hill's mean: bulk modulus 177 GPa, shear modulus 75.0 GPa, Young's modulus 197 GPa, Poisson's ratio 0.31."]}, "run_times": {"this_calculation": ["The learned potential PET-OMat, finite-difference Hessian to precondition DFT's relaxation, 5 runs (10 atoms): 10 to 11 s each on 4 vCPUs (AMD EPYC), summing to 53 s.", "VASP, optB86b-vdW relaxation in a fixed cell for the elastic constants, 5 runs (10 atoms, 675 k-points, spin-polarised): from 10 min (2 steps) to 23 min (3 steps) on 16 vCPUs (AMD EPYC), summing to 94 min.", "Together these used 25 vCPU-hours."]}}